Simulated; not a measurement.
{"formula": "C6H4N6O8Pb3", "space_group": "C2/c", "property": "effective masses", "method": {"name": "r²SCAN+rVV10 without spin–orbit coupling or phonons, as the bare bands' conductivity masses, averaged over each edge's carriers at 300 K", "program": "The DFT code and BoltzTraP2 26.3.1"}, "notes": ["A carrier's mass is the harmonic mean over directions.", "The distance to the next band is the least at one k-point, among the states within 0.1 eV of the edge.", "Spin–orbit coupling on its heavy atoms can change the masses markedly.", "Coordinates of k are in the reciprocal axes of the conventional cell.", "The remaining notes are on the crystal's structure and ground state.", "The gap in r²SCAN+rVV10 is typically 20 to 30% too narrow, by our tests.", "With spin–orbit coupling a gap in r²SCAN+rVV10 is usually too narrow, so it needn't be nearer the real one than the gap without."], "caution": "Some of these results are doubtful; see the notes after them.", "structure": {"cell": {"a": 16.641, "b": 6.478, "c": 12.402, "beta": 117.24}, "sites": [["Pb", "4e", 0, 0.2092, 0.25], ["Pb", "8f", 0.0625, 0.293, 0.6114], ["C", "8f", 0.1706, 0.0042, 0.9648], ["C", "8f", 0.167, 0.4961, 0.9409], ["C", "8f", 0.2467, 0.1022, 0.3577], ["O", "8f", 0.0413, 0.3465, 0.0955], ["O", "8f", 0.1003, 0.0255, 0.9772], ["O", "8f", 0.0936, 0.4634, 0.8472], ["O", "8f", 0.2468, 0.1816, 0.2651], ["N", "8f", 0.1679, 0.0585, 0.36], ["N", "8f", 0.1709, 0.4299, 0.544], ["N", "8f", 0.2531, 0.0419, 0.0625], ["H", "8f", 0.0972, 0.2781, 0.1096], ["H", "8f", 0.2539, 0.0854, 0.143]], "relaxed_in": "r²SCAN+rVV10", "starting_structure": "a measured one from the Crystallography Open Database"}, "values": {"electron_mass_mₑ": 1.4, "electron_masses_by_direction_mₑ": {"at 13° from [101]": 0.83, "at 5° from [10−1]": 2.2, "along b": 2.2}, "electron_density_of_states_mass_mₑ": 1.5, "effective_density_of_conduction_states_at_300_K_per_cm3": 4.5e+19, "conduction_bottom_at": "zone-boundary point k = (1, 0, 0)", "distance_to_the_next_conduction_band_eV": 0.23, "hole_mass_mₑ": 7.8, "hole_masses_by_direction_mₑ": {"at 5° from a": 3.3, "along b": 22, "at 5° from the normal to the ab plane": 33}, "hole_density_of_states_mass_mₑ": 10, "effective_density_of_valence_states_at_300_K_per_cm3": 8e+20, "valence_top_at": "zone-boundary point k = (1, 0, 0)", "distance_to_the_next_valence_band_eV": 0.0}, "ground_state": {"method": "r²SCAN+rVV10", "program": "dft", "energy_above_hull_meV_per_atom": 9, "magnetic_order": "none"}, "notes_on_the_results": {"notes": ["The remaining notes are on the crystal's structure and ground state.", "The ground state's band edges weren't searched for again with spin–orbit coupling, so its gap with that may be too wide."], "on_the_method": {"known_error": "We have no test on bands as narrow as its holes', whose masses depend strongly on the functional, and whose real carriers often hop as small polarons."}}, "run_times": {"this_property": ["r²SCAN+rVV10 single point with band energies, 6 runs (54 atoms, 24 k-points): from 10 s (bands at 1 k-point) to 2.1 min (bands at 320 k-points) on 16 vCPUs, summing to 5.8 min.", "BoltzTraP2, band interpolation and Boltzmann transport (54 atoms, 7 bands, 502 irreducible k-points): 5 s on 4 vCPUs (AMD EPYC).", "Together these used 93 vCPU-minutes."]}}